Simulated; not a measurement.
{"formula": "MnRh2Al3", "space_group": "P4/mmm", "property": "plasma frequency and Fermi velocity", "method": {"name": "r²SCAN", "program": "The DFT code and BoltzTraP2 26.3.1", "known_error": "In our tests on 28 metals, its plasma frequencies missed the measured ones by 13% in the median and were mostly too high, most of all in the magnets Fe and FeSn, at 1.7 and 2.6 times the measured."}, "notes": ["BoltzTraP2 interpolated the bands from 234 irreducible k-points. The sums over the Fermi surface are at 300 K, without spin–orbit coupling. The plasma frequency is Drude's, unscreened. All electrons are taken to have one mean free path λ, which isn't calculated. Correlations that make electrons heavier are left out.", "These are the figures of the magnetic order that is given, and can change much with that order.", "The remaining notes are on the crystal's structure and ground state.", "r²SCAN can give a metal moments that are too large, or that the real one lacks, and can choose the wrong order."], "caution": "The crystal's structure or ground state is in some doubt; see the notes after the results.", "structure": {"cell": {"a": 2.925, "c": 9.366}, "sites": [["Mn", "1a", 0, 0, 0], ["Rh", "2g", 0, 0, 0.3373], ["Al", "1d", 0.5, 0.5, 0.5], ["Al", "2h", 0.5, 0.5, 0.1737]], "relaxed_in": "r²SCAN", "starting_structure": "a calculated one from the Alexandria database"}, "values": {"plasma_frequency_eV": 4.36, "rms_fermi_velocity_1e5_m_per_s": 6.36, "resistivity_times_mean_free_path_1e-16_ohm_m2": 17.4, "lowest_plasma_frequency_eV": 4.12, "highest_plasma_frequency_eV": 4.81, "resistivity_times_mean_free_path_along_best_axis_1e-16_ohm_m2": 15.7, "resistivity_times_mean_free_path_along_worst_axis_1e-16_ohm_m2": 18.4, "spin_polarisation_of_current_percent": 37}, "ground_state": {"method": "r²SCAN", "program": "dft", "energy_above_hull_meV_per_atom": 24, "magnetic_order": "ferromagnetic", "kind_of_order_is_decided_in_this_method": false}, "notes_on_the_results": {"notes": ["The plasma frequency is 4.12 eV in the ab plane and 4.81 along c, with a root mean square of 4.36.", "The resistivity times λ is 18.4 × 10⁻¹⁶ Ω m² in the ab plane and 15.7 along c, with a harmonic mean of 17.4.", "The mean plasma frequency is 3.61 eV for the majority spin and 2.45 eV for the minority spin, which add in squares. In these sums the two spins have 0.13 and 0.11 states per eV and atom, with root-mean-square velocities of 7.08 and 5.34 × 10⁵ m/s. With one relaxation time, the current's spin polarisation is 37%, in favour of the majority spin.", "The remaining notes are on the crystal's structure and ground state.", "The magnetic order is undecided, since the lowest states are too close to rank with confidence."]}, "run_times": {"this_property": ["r²SCAN single point with band energies (6 atoms, 1,152 k-points, bands at 105 k-points, spin-polarised): 22 s on 4 vCPUs (AMD EPYC).", "r²SCAN single point with band energies, 2 runs (6 atoms, 1,152 k-points, spin-polarised): 10 s (bands at 234 k-points) and 10 s (bands at 320 k-points) on 16 vCPUs (AMD EPYC).", "BoltzTraP2, band interpolation and Boltzmann transport, 2 runs (6 atoms, 9 bands): 13 s (234 irreducible k-points) and 15 s (105 irreducible k-points) on 4 vCPUs (AMD EPYC).", "Together these used 8.7 vCPU-minutes."]}}